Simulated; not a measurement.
{"formula": "KBiS2", "space_group": "R-3m", "property": "band gap under pressure", "method": {"name": "r²SCAN+rVV10, from cells of slightly less and more volume with the shape and atoms relaxed, at 0 K", "program": "dft", "known_error": "In our tests of r²SCAN on nine mostly stiff crystals without moments, the gap's dE/d ln V was on average 1.0 eV from the measured one and its dE/dP 7 meV per GPa, though a soft crystal's error per GPa can be many times that."}, "notes": ["The slopes leave out spin–orbit coupling, which can change them.", "The remaining notes are on the crystal's structure and ground state.", "Without spin–orbit coupling, the gap in r²SCAN+rVV10 of a compound of Pb, Bi or Po can be far wider than the real one, as it is in PbTe and Bi₂Te₃.", "With spin–orbit coupling a gap in r²SCAN+rVV10 is usually too narrow, so it needn't be nearer the real one than the gap without."], "caution": "Some of these results are doubtful; see the notes after them.", "values": {"gap_slope_with_pressure_meV_per_GPa": 34.0, "gap_slope_with_log_volume_eV": -1.52, "least_direct_gap_slope_with_log_volume_eV": -0.1, "hydrostatic_bulk_modulus_GPa": 44.9}, "structure": {"cell": {"a": 4.105, "c": 22.032}, "sites": [["K", "3a", 0, 0, 0], ["Bi", "3b", 0, 0, 0.5], ["S", "6c", 0, 0, 0.2382]], "relaxed_in": "r²SCAN+rVV10", "starting_structure": "a measured one from the Crystallography Open Database"}, "ground_state": {"method": "r²SCAN+rVV10", "program": "dft", "energy_above_hull_meV_per_atom": 0, "band_gap_eV": 1.78, "band_gap_with_spin_orbit_eV": 1.23, "magnetic_order": "none"}, "notes_on_the_results": {"notes": ["With 2% less and more volume (steps of 0.02 in ln V), and the shape and atoms relaxed, the pressure changes by +0.94 and −0.85 GPa, which is a bulk modulus of 44.9 GPa. Each 1% of volume changes a by 0.30% and c by 0.40%.", "The r²SCAN+rVV10 gap changes by +29 meV when squeezed and by −32 meV when stretched, so dE/d ln V is −1.52 eV and dE/dP is 34.0 meV per GPa.", "The least direct gap changes by 0 meV when squeezed and by −4 meV when stretched, so its dE/d ln V is −0.10 eV and its dE/dP is 2.3 meV per GPa. The two sides differ, so that slope is rough.", "A slope of under 1 eV in the volume is within the method's error, so even its sign is unsure.", "The remaining notes are on the crystal's structure and ground state.", "Learned potentials relaxed some other structures of this formula and put them higher, and DFT didn't calculate them, so one may still be lower."]}, "run_times": {"this_property": ["r²SCAN+rVV10 relaxation in a fixed cell, 5 runs (4 atoms, 392 k-points): from 8 s to 13 s (both of those: 2 steps) on 4 vCPUs (AMD EPYC), summing to 52 s.", "r²SCAN+rVV10 single point with band energies, 3 runs (4 atoms, bands at 41 k-points): from 5 s (100 k-points) to 7 s (108 k-points) on 4 vCPUs (AMD EPYC), summing to 18 s.", "Together these used 4.7 vCPU-minutes."]}}